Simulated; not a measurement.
{"formula": "KB3SeO7", "space_group": "P2_1/c", "property": "refractive index and optical absorption", "method": {"name": "r²SCAN by independent particles, moved to HSE06's gap, without excitons, local fields, phonons or spin–orbit coupling", "program": "dft", "known_error": "In our tests on 54 crystals with direct gaps over 1.2 eV, it missed the refractive index measured below the gap by 3% on average, while Abbe numbers were about a quarter too high, and absorption near the edge was often only half the measured."}, "notes": ["The onsets share the error of HSE06's gap. In our tests on 19 crystals other than halides to which it gave over 6 eV, HSE06 missed the measured gap, mostly an edge of absorption, by 0.65 eV on average, and was usually too narrow.", "Coordinates of k are in the reciprocal axes of the conventional cell.", "The remaining notes are on the crystal's structure and ground state.", "The gap in r²SCAN is typically 20 to 30% too narrow, by our tests."], "values": {"refractive_index_at_long_wavelengths": 1.56, "electronic_permittivity": 2.44, "refractive_index_at_589_nm": 1.58, "refractive_index_at_589_nm_by_polarisation": {"at 10° from c": 1.54, "at 17° from a": 1.56, "along b": 1.63}, "birefringence_at_long_wavelengths": 0.086, "birefringence_at_589_nm": 0.092, "abbe_number": 51, "onset_of_direct_absorption_at_1_per_μm_eV": 6.16, "onset_above_band_gap_eV": 0.13, "onset_of_direct_absorption_at_10_per_μm_eV": 6.25, "direct_absorption_at_589_nm_per_μm": 0, "efficiency_of_an_ideal_solar_cell_0.5_μm_thick_by_direct_absorption_percent": 0.0}, "structure": {"cell": {"a": 4.6, "b": 17.814, "c": 8.664, "beta": 96.47}, "sites": [["K", "4e", 0.1643, 0.1045, 0.423], ["B", "4e", 0.0291, 0.6886, 0.5176], ["B", "4e", 0.028, 0.7374, 0.7747], ["B", "4e", 0.2004, 0.6084, 0.7416], ["Se", "4e", 0.31, 0.0196, 0.8082], ["O", "4e", 0.0149, 0.1995, 0.1402], ["O", "4e", 0.0372, 0.246, 0.8847], ["O", "4e", 0.0378, 0.5408, 0.787], ["O", "4e", 0.1305, 0.622, 0.575], ["O", "4e", 0.1352, 0.6725, 0.8371], ["O", "4e", 0.3771, 0.5556, 0.2112], ["O", "4e", 0.4853, 0.0929, 0.7168]], "relaxed_in": "r²SCAN", "starting_structure": "a calculated one from the Materials Project"}, "ground_state": {"method": "r²SCAN", "program": "dft", "energy_above_hull_meV_per_atom": 0, "magnetic_order": "none"}, "notes_on_the_results": {"notes": ["Every transition is moved up by 1.05 eV, which makes the least direct gap 6.03 eV, as in HSE06. That is also its band gap.", "The transition across r²SCAN's least direct gap, at the zone-boundary point k = (0.5, 0, −0.5), is forbidden or nearly so: its Kane energy 2|p|²/m is under 0.01 eV. The first transition at that point whose mean Kane energy is 1 eV or more lies 0.22 eV higher.", "Some polarisation reaches 1 per μm at 6.10 eV, and at 6.22 eV all of them do, a spread of 0.12 eV. The first polarisation lies perpendicular to the bc plane and the last at 26° from c, 65° apart.", "Up to 13 eV, the mean ε₂, smoothed by 0.1 eV, has 5 peaks, of which the lowest in energy and the most prominent are 1.3 at 6.6 eV, 2.3 at 7.4 eV, 2.2 at 9.7 eV and 2.1 at 12.0 eV."]}, "run_times": {"this_property": ["HSE06 single point with band energies (48 atoms, 8 k-points, bands at 5 k-points): 28 s on 32 vCPUs (AMD EPYC).", "r²SCAN single point with independent-particle optics (48 atoms, 24 k-points, 12-point k-mesh for the optics, 300 bands, k·p interpolation between the k-points): 39 s on 16 vCPUs (AMD EPYC).", "r²SCAN single point with independent-particle optics (48 atoms, 24 k-points, 1 k-point for the optics, 92 empty bands): 31 s on 16 vCPUs (AMD EPYC).", "Together these used 34 vCPU-minutes."]}}